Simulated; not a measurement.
{"stack_from_the_bottom_up": "Mo(110) | about 45 O atoms per nm² | Cu(111)", "subject": "The electrical resistance and the adhesion of a join that holds foreign atoms, such as an etch, a precursor or the air leaves, as at the floor of a via in a chip's wiring.", "series": ["Mo(110) | about 45 O atoms per nm² | another conductor (what changes is that conductor, and with it the match of the lattices)", "Cu(111) | about 45 O atoms per nm² | another conductor (what changes is that conductor, and with it the match of the lattices)", "O between Mo(110) and Cu(111) (what changes is its amount)"], "method": {"structure": "Plane-wave PAW r²SCAN in our DFT code, at 0 K, with a smooth cutoff centred on 540 eV and no spin–orbit coupling. The slab has 170 atoms and 77 Å², with vacuum beyond it and a dipole correction. Its crystals share one plane lattice, at which each bulk was relaxed along the normal. Each lead's outer planes keep that bulk's spacing, and the upper ones move as one block. The rest was relaxed with 12 k-points in the plane and 0.2 eV of Gaussian smearing, with spin. The candidate forms were ranked without spin, and only the lowest few were tried with it.", "search": "The learned potentials PET-MAD-XS and PET-MAD proposed forms, in 3,915 relaxations and short anneals. Those varied each crystal's translation and twin, the foreign atoms' places, and the number of each lead's atoms at its face (by whole formula units), which come from or go to its bulk. The first, independent searches ended 0.10, 0.32, 0.34 and 0.41 J/m² over PET-MAD's lowest, and others went on from their forms, so a lower one may well exist. r²SCAN relaxed 12 forms, and the lowest that kept both leads' crystals whole is given, whose start PET-MAD had put 0.04 J/m² over its own. The faces, their orientation and the repeat were chosen, and the foreign atoms were kept at the join and from forming a gas's molecules, so their loss wasn't tried.", "resistance": "Landauer transmission at zero bias between two semi-infinite perfect crystals, from plane-wave PAW DFT in our DFT code, in r²SCAN, PBEsol and LDA, all on one structure. The junction's potential comes from a slab of 295 atoms, with about 15 Å or more of each crystal, k-points that span 38 Å or more, a Gaussian smearing of 0.1 eV and no search for lower electronic states. Each crystal's potential comes from a bulk run of its own. The plane waves fade out smoothly around 540 eV in r²SCAN, 510 eV in PBEsol and 540 eV in LDA. The conductance per area, G, is averaged over the electrons' energies at 300 K, with the atoms at rest, and is summed over 58 inequivalent k-points in r²SCAN, on a fixed mesh of 14×8. With G₁ and G₂ the perfect crystals' ballistic conductances, the specific resistance is 1/G − (1/G₁ + 1/G₂)/2, a formula that takes the arriving electrons' directions to be randomised. G is both spins' sum, as if they mixed freely in the crystals. 1 fΩ m² is 10⁻¹⁵ Ω m².", "adhesion": "The work of separation is the least that was found for a cut at the join, with the foreign atoms free to take any place on either face, so a fast crack may need more. The leads' atoms only relax after each such move, though that can rebuild a face. None comes from or goes to the bulk on parting, so the faces keep any vacancies of the join. The potentials relaxed 704 partings, and r²SCAN their best 6. Those came from two independent searches, whose works differed by 0.04 J/m² (5.5%). They tried other places for the foreign atoms only in cuts that ran among them or within about a plane of the nearest, though then from any depth, and only relaxed the other cuts. Each half keeps the stack's plane lattice, and was shaken and relaxed by r²SCAN, with no other search for reconstructions. The energies are single points with 22 k-points and 0.15 eV of smearing, extrapolated to none, each with a search for lower electronic states, which tries other magnetic orders in r²SCAN only. PBEsol and RPBE use r²SCAN's structures, scaled evenly to their own mean volume of the two leads."}, "checks_and_errors": {"resistance": "This method missed its lab check. On sharp joins of 27 pairs of elemental metals, the main method differed from the resistances measured in cold, mostly sputtered multilayers by a factor of 1.8 on average, with 16 too high, and several off by over threefold. A magnet counted by a quarter of the sum of its two spins' resistances. Without the 4 pairs that mix most in those samples the mean factor was 1.6. Where two pairs' measurements differ by over 75%, it ordered them rightly 83% of the time. Through a layer of h-BN it was many orders of magnitude under the one measurement, whose transferred sheet may not have been in clean contact. We found no usable measurement for a conducting liner, a residue or a compound's join. As a second code, SIESTA with TBtrans repeated 88 of our smaller junctions in PBEsol, on the same structures and by the same formula. Of those, 53 had a liner or residue, and 81 were drawn at random. It gave no result on 2 more. It hadn't finished 2 more. Our DFT code's whole resistance differed from SIESTA's by a median 1.9%, and by at most 17%.", "adhesion": "Works of adhesion missed our lab check, on 12 similar pairs, nearly all with Cu. Clean cells at 0 K differed from the measurements, most of which were made hot, by 99% of their size on average (10 too high).", "our_tests_of_these_stacks": "In 12 stacks, longer leads with refined k-points moved the resistance by under 4%, but by 9% through graphene. In eight, denser k-points moved the work by under 1%. The structure is far less sure. Nearly tied forms have differed twofold in resistance. In ten such joins a repeat of 1.6 to 2 times the area, with nearly the same amount, changed the resistance by a median 11% and by up to 33%. It changed the work by a median 11% and by up to 43%, except that the weakest join's doubled. Those changes include any misses of the searches. In 12 drawn at random, a search of twice the effort from another seed ended over 0.01 J/m² lower twice and higher twice, by up to 0.09 J/m² (about 4% of a typical work). ", "limits": "A join with foreign atoms is in the lowest form that was found with the conductors' faces free to rearrange, and not as a process would leave it. Leads of one conductor are aligned or twinned, so their clean join has no ordinary grain boundary and little or no resistance, whereas two conductors' has its own. The repeat is too small for wide islands. Semilocal functionals can make an oxide or a halide conduct too well."}, "layers_in_r²SCAN": {"lower Mo": {"crystal": "bcc", "surface_cells": 11, "principal_strains_in_the_plane_percent": [1.7, -1.5], "strain_along_the_normal_percent": 0.0}, "O": {"atoms": {"O": 35}, "atoms_per_nm2": 45.2, "range_of_their_heights_A": 7.24}, "upper Cu": {"crystal": "fcc", "surface_cells": 14, "principal_strains_in_the_plane_percent": [1.5, -1.7], "strain_along_the_normal_percent": 0.0, "least_angle_between_its_closest_rows_and_those_of_the_crystal_below_deg": 4}, "atoms_added_to_the_lower_and_the_upper_lead's_perfect_face": [11, -1]}, "resistance": {"by_method": {"r²SCAN": {"specific_resistance_fOhm_m2": 26.1, "conductance_per_fOhm_m2": 0.03702, "perfect_crystal's_ballistic_conductance_per_fOhm_m2": {"lower Mo": 1.15, "upper Cu": 1.12}, "percent_of_channels_reflected": {"lower Mo": 96.8, "upper Cu": 96.7}, "percent_that_must_reflect_for_want_of_a_channel_at_the_same_wavevector_of_this_cell": {"lower Mo": 8.0, "upper Cu": 5.0}, "specific_resistance_by_spin_fOhm_m2": {"up": 199, "down": 29.5}, "change_in_the_resistance_on_every_other_k_point_percent": 1.6}, "PBEsol": {"specific_resistance_fOhm_m2": 14.9, "conductance_per_fOhm_m2": 0.06333, "perfect_crystal's_ballistic_conductance_per_fOhm_m2": {"lower Mo": 1.2, "upper Cu": 1.11}, "percent_of_channels_reflected": {"lower Mo": 94.7, "upper Cu": 94.3}, "percent_that_must_reflect_for_want_of_a_channel_at_the_same_wavevector_of_this_cell": {"lower Mo": 10.0, "upper Cu": 3.0}, "specific_resistance_by_spin_fOhm_m2": {"up": 32.8, "down": 27.5}, "change_in_the_resistance_on_every_other_k_point_percent": 0.0}, "LDA": {"specific_resistance_fOhm_m2": 10.7, "conductance_per_fOhm_m2": 0.08625, "perfect_crystal's_ballistic_conductance_per_fOhm_m2": {"lower Mo": 1.21, "upper Cu": 1.12}, "percent_of_channels_reflected": {"lower Mo": 92.9, "upper Cu": 92.3}, "percent_that_must_reflect_for_want_of_a_channel_at_the_same_wavevector_of_this_cell": {"lower Mo": 11.0, "upper Cu": 3.0}, "specific_resistance_by_spin_fOhm_m2": {"up": 20.7, "down": 22.4}, "change_in_the_resistance_on_every_other_k_point_percent": -1.2}}, "range_across_methods_as_percent_of_their_mean": 89.2, "what_it_adds_to_a_via_of_10_by_10_nm_in_r²SCAN_ohm": 261, "spin": "r²SCAN's resistance is with spin, and with moments of up to 1.4 μB at or near the join. Without spin the same structure has 11.8 fΩ m² (55% less). PBEsol and LDA kept moments too, so the value without spin needn't be the truer one.", "r²SCAN_without_spin": {"specific_resistance_fOhm_m2": 11.8, "conductance_per_fOhm_m2": 0.07884, "perfect_crystal's_ballistic_conductance_per_fOhm_m2": {"lower Mo": 1.15, "upper Cu": 1.12}, "percent_of_channels_reflected": {"lower Mo": 93.2, "upper Cu": 92.9}, "percent_that_must_reflect_for_want_of_a_channel_at_the_same_wavevector_of_this_cell": {"lower Mo": 8.0, "upper Cu": 5.0}, "change_in_the_resistance_on_every_other_k_point_percent": -1.2}}, "adhesion": {"the weakest cut": {"work_of_separation_J_m2": {"r²SCAN": 0.76, "PBEsol": 0.72, "RPBE": 0.05}, "O_atoms_on_each_half": {"lower": 35, "upper": 0}, "outer_layers_of_each_relaxed_half_ending_at_its_face": {"lower": "9 O + 3 Mo (over 1.1 Å) / 5 O + 2 Mo (over 1.1 Å) / 1 O", "upper": "14 Cu / 14 Cu / 13 Cu"}, "work_functions_of_the_parted_faces_in_r²SCAN_eV": {"lower half": 6.23, "upper half": 4.76}}}, "other_low_forms": [{"r²SCAN_energy_over_the_given_form_J_m2": 0.02, "atoms_added_to_the_lower_and_the_upper_lead's_perfect_face": [11, -2], "r²SCAN_specific_resistance_fOhm_m2": 30.4}, {"r²SCAN_energy_over_the_given_form_J_m2": 0.033, "r²SCAN_specific_resistance_fOhm_m2": 23.8}], "with_copper_for_comparison": {"Cu(111) | about 45 O atoms per nm² | Cu(111)": {"specific_resistance_fOhm_m2": {"r²SCAN": 25.1, "PBEsol": 12.0, "LDA": 11.5}, "work_of_separation_J_m2": {"r²SCAN": 0.93, "PBEsol": 0.71, "RPBE": 0.34}, "notes": ["On parting, 4 Cu of the leads moved by over 1 Å (up to 1.6), and the work includes whatever that rebuilding gains.", "r²SCAN's resistance is with spin, and with moments of up to 0.6 μB at or near the join. Without spin the same structure has 12.2 fΩ m² (51% less). PBEsol kept moments too, so the value without spin needn't be the truer one."]}}, "bonds_and_charges_in_r²SCAN": {"O": {"its_atoms": {"O": {"atoms": 35, "mean_bader_charge_e": -1.08, "mean_hirshfeld_moment_muB": -0.01}}, "their_neighbours": {"O-O": {"shortest_A": 2.48}, "O-Cu": {"shortest_A": 1.9, "within_2.38_A": {"for_each_atom": 0.3, "mean_A": 2.05}}, "O-Mo": {"shortest_A": 1.76, "within_2.53_A": {"for_each_atom": 2.7, "mean_A": 2.04}}}, "the_leads'_atoms_within_its_range_of_heights": {"Mo": {"atoms": 11, "mean_bader_charge_e": 2.31, "mean_hirshfeld_moment_muB": -0.27}}, "the_leads'_atoms_that_it_touches_beyond_that_range": {"Mo": {"atoms": 11, "mean_bader_charge_e": 0.84, "mean_hirshfeld_moment_muB": -0.01}, "Cu": {"atoms": 10, "mean_bader_charge_e": 0.23, "mean_hirshfeld_moment_muB": 0.0}}}, "the leads' deeper relaxed planes": {"lower Mo": {"Mo": {"atoms": 22, "mean_bader_charge_e": 0.03, "mean_hirshfeld_moment_muB": 0.0}}, "upper Cu": {"Cu": {"atoms": 28, "mean_bader_charge_e": 0.01, "mean_hirshfeld_moment_muB": 0.0}}}, "net_bader_charge_e_per_nm2": {"O": -48.7}}, "notes": ["From the bottom up, the repeat's layers of atoms around the O are 11 Mo / 11 Mo / 11 O / 2 Mo / 9 O + 4 Mo (over 0.9 Å) / 8 O + 5 Mo (over 1.7 Å) / 7 O (over 0.8 Å) / 13 Cu / 14 Cu, with 2.2, 1.3, 1.5, 0.9, 2.4, 1.9, 1.7 and 2.0 Å between their mean heights. One plane there is crossed by no bond of under 3.09 Å between the leads' atoms.", "A small or negative work, as in RPBE, is unsure, since these methods have no long-range dispersion and only r²SCAN relaxed the gap.", "In PBEsol and LDA: some or all of the moments that the run started with faded.", "The largest moment between the leads is 1.4 μB in r²SCAN, 0.8 μB in PBEsol and 0.3 μB in LDA.", "r²SCAN found moments of up to 1.4 μB in the stack and 1.7 μB in the lower half, counting the slab's far faces.", "PBEsol found moments of up to 0.7 μB in the stack and 1.2 μB in the lower half, counting the slab's far faces.", "RPBE found moments of up to 1.2 μB in the stack and 1.5 μB in the lower half, counting the slab's far faces."], "structure": {"about": "The relaxed slab. Its first 22 atoms and its next 28 are perfect crystal, which the lower and the upper lead continue.", "cell_A": [[6.7784, 0.0, 0.0], [-0.1807, 11.4158, 0.0], [0.0, 0.0, 41.0]], "atoms_A": [["Mo", 1.15, 5.189, 8.729], ["Mo", 3.632, 4.151, 8.729], ["Mo", 6.113, 3.113, 8.729], ["Mo", 1.816, 2.076, 8.729], ["Mo", 4.297, 1.038, 8.729], ["Mo", 0.0, 0.0, 8.729], ["Mo", 2.301, 10.378, 8.729], ["Mo", 4.782, 9.34, 8.729], ["Mo", 0.485, 8.302, 8.729], ["Mo", 2.966, 7.265, 8.729], ["Mo", 5.447, 6.227, 8.729], ["Mo", 1.483, 3.632, 6.5], ["Mo", 3.964, 2.595, 6.5], ["Mo", 6.446, 1.557, 6.5], ["Mo", 2.149, 0.519, 6.5], ["Mo", 4.449, 10.897, 6.5], ["Mo", 0.152, 9.859, 6.5], ["Mo", 2.633, 8.821, 6.5], ["Mo", 5.115, 7.784, 6.5], ["Mo", 0.818, 6.746, 6.5], ["Mo", 3.299, 5.708, 6.5], ["Mo", 5.78, 4.67, 6.5], ["Cu", 2.9, 8.518, 31.206], ["Cu", 5.334, 7.703, 31.206], ["Cu", 0.989, 6.888, 31.206], ["Cu", 3.423, 6.072, 31.206], ["Cu", 5.857, 5.257, 31.206], ["Cu", 1.512, 4.441, 31.206], ["Cu", 3.946, 3.626, 31.206], ["Cu", 6.379, 2.81, 31.206], ["Cu", 2.035, 1.995, 31.206], ["Cu", 4.469, 1.18, 31.206], ["Cu", 0.124, 0.364, 31.206], ["Cu", 2.377, 10.965, 31.206], ["Cu", 4.811, 10.149, 31.206], ["Cu", 0.466, 9.334, 31.206], ["Cu", 1.469, 8.284, 33.271], ["Cu", 3.903, 7.468, 33.271], ["Cu", 6.337, 6.653, 33.271], ["Cu", 1.992, 5.837, 33.271], ["Cu", 4.426, 5.022, 33.271], ["Cu", 0.081, 4.207, 33.271], ["Cu", 2.515, 3.391, 33.271], ["Cu", 4.949, 2.576, 33.271], ["Cu", 0.604, 1.76, 33.271], ["Cu", 3.038, 0.945, 33.271], ["Cu", 5.471, 0.13, 33.271], ["Cu", 0.946, 10.73, 33.271], ["Cu", 3.38, 9.915, 33.271], ["Cu", 5.814, 9.099, 33.271], ["Mo", 0.005, 9.837, 15.497], ["Mo", 2.47, 8.711, 15.48], ["Mo", 4.941, 7.846, 15.472], ["Mo", 0.675, 6.689, 15.326], ["Mo", 3.174, 5.71, 15.507], ["Mo", 5.662, 4.513, 15.416], ["Mo", 1.373, 3.615, 15.468], ["Mo", 3.86, 2.523, 15.417], ["Mo", 6.302, 1.511, 15.471], ["Mo", 1.99, 0.489, 15.382], ["Mo", 4.313, 10.823, 15.304], ["Mo", 0.447, 8.314, 13.193], ["Mo", 2.942, 7.254, 13.217], ["Mo", 5.397, 6.211, 13.22], ["Mo", 1.135, 5.175, 13.189], ["Mo", 3.601, 4.158, 13.207], ["Mo", 6.094, 3.102, 13.193], ["Mo", 1.779, 2.077, 13.201], ["Mo", 4.269, 1.04, 13.159], ["Mo", 6.742, -0.001, 13.197], ["Mo", 2.25, 10.355, 13.184], ["Mo", 4.751, 9.314, 13.175], ["Mo", 0.819, 6.744, 10.951], ["Mo", 3.305, 5.706, 10.958], ["Mo", 5.782, 4.668, 10.953], ["Mo", 1.488, 3.634, 10.952], ["Mo", 3.963, 2.591, 10.949], ["Mo", 6.458, 1.558, 10.947], ["Mo", 2.145, 0.515, 10.944], ["Mo", 4.452, 10.897, 10.944], ["Mo", 0.15, 9.853, 10.951], ["Mo", 2.632, 8.813, 10.949], ["Mo", 5.112, 7.782, 10.957], ["Cu", 2.415, 10.83, 25.052], ["Cu", 0.963, 6.808, 24.976], ["Cu", 2.849, 8.355, 24.968], ["Cu", 4.735, 10.035, 25.108], ["Cu", 5.278, 7.659, 25.077], ["Cu", 5.799, 5.154, 25.04], ["Cu", 1.384, 4.364, 24.996], ["Cu", 3.871, 3.522, 25.066], ["Cu", 6.243, 2.721, 25.148], ["Cu", 1.93, 1.852, 25.153], ["Cu", 4.401, 1.101, 25.153], ["Cu", 6.758, 0.298, 25.091], ["Cu", 0.401, 9.259, 25.046], ["Cu", 5.766, 8.984, 27.091], ["Cu", 1.411, 8.182, 27.043], ["Cu", 3.84, 7.358, 27.089], ["Cu", 6.315, 6.556, 27.06], ["Cu", 1.956, 5.739, 27.034], ["Cu", 4.359, 4.946, 27.087], ["Cu", 0.026, 4.139, 27.073], ["Cu", 2.425, 3.311, 27.083], ["Cu", 4.839, 2.515, 27.125], ["Cu", 0.511, 1.653, 27.138], ["Cu", 2.953, 0.833, 27.132], ["Cu", 5.4, 0.024, 27.139], ["Cu", 0.9, 10.638, 27.081], ["Cu", 3.307, 9.776, 27.074], ["Cu", 4.327, 8.759, 29.154], ["Cu", -0.013, 7.941, 29.151], ["Cu", 2.41, 7.128, 29.129], ["Cu", 4.862, 6.318, 29.135], ["Cu", 0.511, 5.502, 29.152], ["Cu", 2.935, 4.687, 29.143], ["Cu", 5.376, 3.872, 29.155], ["Cu", 1.015, 3.057, 29.153], ["Cu", 3.444, 2.238, 29.164], ["Cu", 5.872, 1.428, 29.167], ["Cu", 1.535, 0.601, 29.177], ["Cu", 3.788, 11.195, 29.157], ["Cu", 6.239, 10.383, 29.15], ["Cu", 1.89, 9.568, 29.145], ["O", 5.692, 0.049, 19.043], ["O", 3.809, 7.288, 21.076], ["O", 5.197, 2.97, 19.156], ["O", 1.503, 1.65, 23.241], ["O", 5.915, 6.278, 16.593], ["O", 0.543, 3.049, 20.891], ["O", 0.908, 8.292, 16.752], ["O", 1.387, 9.045, 21.514], ["O", 6.558, 6.953, 21.772], ["O", 5.736, 7.594, 18.871], ["Mo", 3.985, 10.965, 18.249], ["Mo", 1.842, 3.058, 22.236], ["Mo", 3.845, 7.465, 19.089], ["O", 0.158, 5.185, 19.31], ["O", 6.692, 3.132, 16.806], ["Mo", 0.78, 0.621, 18.87], ["O", 2.235, 7.029, 23.447], ["O", 3.262, 2.638, 21.214], ["Mo", 1.26, 10.647, 22.222], ["O", 2.793, 10.871, 23.065], ["O", 3.987, 5.538, 18.949], ["O", 3.633, 9.396, 19.048], ["O", 5.208, 9.62, 16.752], ["O", -0.073, 10.521, 23.445], ["Mo", 0.391, 6.722, 18.175], ["Mo", 0.158, 5.232, 21.245], ["O", 4.737, 0.989, 16.684], ["O", 4.9, 4.829, 21.346], ["O", 2.799, 10.481, 16.624], ["O", 2.298, 5.044, 21.065], ["Mo", 3.818, 3.921, 19.743], ["O", 4.095, 4.191, 16.584], ["O", 3.102, 4.198, 23.379], ["O", 3.503, 7.418, 16.852], ["O", 4.845, 6.324, 23.795], ["O", 2.304, 2.14, 16.551], ["O", 0.553, 0.156, 16.785], ["O", 1.064, 0.306, 20.836], ["Mo", 3.645, 5.873, 22.488], ["O", 2.352, 3.339, 18.881], ["O", 2.8, 0.541, 18.8], ["O", 0.564, 4.365, 22.993], ["Mo", 0.437, 2.816, 18.852], ["O", 1.57, 5.433, 16.763], ["O", 1.833, 7.239, 19.334], ["Mo", 1.735, 7.062, 21.39]]}, "run_times": ["r²SCAN relaxation of a bulk crystal, in our DFT code, 2 runs (1 atoms): 4 to 5 s each on 8 vCPUs (AMD EPYC).", "r²SCAN relaxation of the bulk crystals on their common plane lattice, in our DFT code (1 atoms): 91 s on 8 vCPUs (AMD EPYC).", "search for the stack's forms with the learned potentials PET-MAD-XS and PET-MAD, 13 runs (165 to 172 atoms): 2,255 to 9,789 s each on 16 vCPUs (AMD EPYC, Intel Xeon).", "r²SCAN relaxation of the stack, in our DFT code, 12 runs (167 to 172 atoms): 80 to 129 s each on one H200.", "r²SCAN single point of a strained bulk crystal, in our DFT code, 2 runs (1 atoms): 96 to 146 s each on 8 vCPUs (AMD EPYC).", "r²SCAN relaxation of the stack, in our DFT code, 3 runs (170 atoms): 86 to 104 s each on one H100.", "r²SCAN single point, in our DFT code, 9 runs (69 to 170 atoms): 48 to 371 s each on one H200.", "search for the weakest cut with the learned potentials PET-MAD-XS and PET-MAD, 2 runs (170 atoms): 737 to 1,065 s each on 16 vCPUs (AMD EPYC).", "r²SCAN relaxation of one of the parted halves, in our DFT code, 12 runs (68 to 102 atoms): 10 to 40 s each on one H200.", "r²SCAN relaxation of one of the parted halves, in our DFT code (102 atoms): 20 s on one H100.", "PBEsol relaxation of a bulk crystal, in our DFT code, 2 runs (1 atoms): 4 to 7 s each on 8 vCPUs (AMD EPYC).", "PBEsol single point, in our DFT code, 3 runs (69 to 170 atoms): 20 to 64 s each on one H200.", "RPBE relaxation of a bulk crystal, in our DFT code, 2 runs (1 atoms): 5 to 6 s each on 8 vCPUs (AMD EPYC).", "RPBE single point, in our DFT code, 3 runs (69 to 170 atoms): 25 to 90 s each on one H200.", "r²SCAN transmission in our DFT code, 3 runs (294 to 295 atoms): 324 to 348 s each on one H200.", "PBEsol transmission in our DFT code (295 atoms): 299 s on one H200.", "LDA transmission in our DFT code (295 atoms): 340 s on one H200.", "r²SCAN transmission in our DFT code (295 atoms): 167 s on one H100."]}